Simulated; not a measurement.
{"step": "SiCl4* → SiCl3* + Cl*", "covered_by": "Si*, 21 in the cell, or 16.9 a nm²", "face": "tetragonal MoSi₂(112)", "about": "Part of a network of reactions for the thermal atomic layer deposition of MoSi2 on itself. The slab was cut from the crystal at rev-vdW-DF2's lattice (a = 3.215, c = 7.867 Å), and is 8.3 Å thick, with its lowest 57% of atoms held and Si outermost. In rev-vdW-DF2 it had the lowest surface energy of 19 endings of 9 low-index faces that aren't polar, each in its smallest cell, at chemical potentials midway between those of the film's equilibria with its two neighbouring solids. In rev-vdW-DF2's tests of this slab with Cl, CO and an adatom, a finer k-mesh than the energies' moved an energy of adsorption by up to 0.02 eV (1.8%), a wider cell (where the site was the same) by 0.03 eV (2.3%), and more held layers by 0.09 eV (7.4%), where the percentages are of those energies' mean size. Its outer atoms shift off their symmetric places, in patterns that lie within 0.02 eV a cell of one another. The film is taken to be this form of the crystal, though it may grow in another, or be amorphous.", "method": "Plane-wave PAW DFT in our DFT code. rev-vdW-DF2 made the structures and vibrations, from starts that learned potentials proposed, and r²SCAN+rVV10, optB88-vdW and RPBE are single points on those structures. optB88-vdW is close kin to rev-vdW-DF2, so their agreement shows little. RPBE has no dispersion, so it binds large fragments too weakly, to the slab and to each other. A star marks what is adsorbed. Energies are electronic, with no zero-point energy unless they say so. PET-MAD ran with D3 dispersion. The slab is Mo24Si60, with its lowest 48 atoms held, in a cell of 1.24 nm² by 30 Å, with a dipole correction. Its k-mesh is 2×2 shifted for structures and 3×3 for energies, which are extrapolated from a Gaussian smearing of 0.2 eV. Each energy had a search for lower electronic states. rev-vdW-DF2's also tested for a magnet, and the other methods have spin only where it found one. In a bond or a structure the slab's atoms are marked (s) and the layer's (l), and z is from the slab's highest atom under the layer alone. Atoms count as bonded within 1.22 times the sum of their covalent radii plus 0.1 Å, and hollows of different stacking aren't told apart. Wavenumbers are with the slab held still, so by the reduced mass the stretch of a bond to one of its atoms is too low, by up to about half where that atom is much the lighter. The layer is held still too, so the stretch of a heavy atom's bond to one of its light atoms can be several times too low. The layer serves as the surface. Its atoms stay near their places in the lowest arrangement found in which all touch the slab, and none of the slab's moves by over about 1.8 Å. Each energy is taken against that layer alone. Whatever the equation names is added to the whole layer. Whether such a layer would form, or last at a process's temperature, isn't tested here. Each reactant and product is at its lowest found, in a cell of its own with the whole layer. But SiCl4* was sought by landing the free molecule, so a lower form may lie behind a barrier. A path may pass through such a form, and the values still count from the given one.", "the_layer_alone_in_rev-vdW-DF2": {"copies_by_their_bonds": {"Si to 1 Si": 10, "Si to 1 Mo and 2 Si": 5, "Si to 1 Mo and 3 Si": 2, "no bond to the slab": 2, "Si to 1 Mo and 1 Si": 1, "Si to 1 Mo and 4 Si": 1}, "contacts_of_bonding_length_between_copies": {"Si–Si": 33}, "it_rebuilds_the_face": "It moves atoms of the slab by up to about 1.6 Å."}, "search": "The learned potential PET-MAD began 18 scans and 40 guesses with the bonds half made, and refined the lowest. DFT tried 3 of its lowest paths, and a lower one may exist. Moves between sites are taken to be faster than the step.", "known_errors": ["Against 15 barriers of small molecules on Ru, Rh, Ir and NiAl, derived from measurements (three are those of functionals that match molecular beams, one of them RPBE), the mean absolute error was 0.41 eV (46% of the mean size) in rev-vdW-DF2, 0.50 (55%) in r²SCAN+rVV10, 0.35 (39%) in optB88-vdW and 0.16 (18%) in RPBE. On average rev-vdW-DF2 put the 7 from the gas 0.56 eV (77%) too low, the 5 splittings on the surface 0.29 eV (31%) too low and the 3 recombinations 0.28 eV (22%) too high. In rev-vdW-DF2, 29 differences between them of over 0.2 eV (0.87 on average) were 58% off, and 86% had the right sign. So rev-vdW-DF2 missed our pass mark (0.2 eV and 25%, with differences under 50% off and 85% right in sign). RPBE met it. Trends between faces are barely tested. No measured case had a halogen, a precursor or a large ligand, or was on Mo or a silicide.", "That check is of clean faces. Among spectators only two values were checked, water's binding among O on Ru and CO's barrier to burning among O on Rh (with 0.44 of a layer, against the measured 0.5), and the mean absolute error was 0.18 eV (20% of the mean size) in rev-vdW-DF2, 0.33 (37%) in r²SCAN+rVV10, 0.18 (21%) in optB88-vdW and 0.27 (30%) in RPBE. These are too few for a pass.", "A lower arrangement may exist. A fragment that is no step's reactant has seldom had such a start.", "Of 161 random states and tops on covered faces, a search twice as long from another seed found one lower by over 0.1 eV for 29 (18%), by 1.12 eV at most, and only a higher one for 25. It found one for 1 of the 2 that had none.", "In 14 random cases with no spin in the narrower cells, VASP's r²SCAN+rVV10 gave the saddles' heights over their two ends within 0.008 eV of this program's on average (1.0% of their mean size), and 0.04 eV at worst."], "outcome": "The top is a saddle that was converged on DFT's forces, with a negative curvature along its mode. DFT relaxations from its two sides gave the structures before and after it. Those could stop at 0.05 eV/Å, so either may be a shelf and no true minimum. It's the highest point of a path of several stages, not all of which DFT followed. The reactants are still whole on both sides of this saddle, so it only changes how they're bound. A further search went on from there towards the products, and its top lies 0.14 eV lower in rev-vdW-DF2.", "top_above_the_reactants_eV": {"covered": {"rev-vdW-DF2": 0.39, "r²SCAN+rVV10": 0.47, "optB88-vdW": 0.42, "RPBE": 0.29, "range": "0.18 eV, 46% of their mean size (0.08 eV without RPBE)"}, "clean": {"r²SCAN+rVV10": 0.95, "optB88-vdW": 0.87, "RPBE": 1.13}}, "top_above_the_free_molecule_eV": {"covered": {"rev-vdW-DF2": -0.07, "r²SCAN+rVV10": -0.01, "optB88-vdW": -0.17, "RPBE": 0.58, "range": "0.75 eV, 361% of their mean size (0.16 eV without RPBE)", "signs": "differ, but only by RPBE's"}, "clean": {"r²SCAN+rVV10": 0.53, "optB88-vdW": 0.36, "RPBE": 1.36}}, "rise_of_the_top_from_the_clean_face_eV": {"r²SCAN+rVV10": -0.54, "optB88-vdW": -0.52, "RPBE": -0.78, "signs": "agree"}, "rates": {"about": "By transition-state theory, at kT/h over the highest in free energy of the top and the two sides, with no tunnelling, diffusion or count of equivalent paths. Where two fragments meet, a constant is per site, and is to be multiplied by both coverages. The adsorbate's atoms vibrate harmonically on a rigid slab, with imaginary modes and those under 50 cm⁻¹ raised to that, which understates the entropy of what is loosely bound. They leave out the layer's own vibrations and the entropy of its arrangements. The products apart have no energy here, so no rise to them is counted.", "°C": [200, 300, 400], "forward": {"rev-vdW-DF2_zero_point_change_to_the_top_eV": -0.02, "rev-vdW-DF2_prefactor_over_the_top_at_300_°C_per_s": "1.2e+12", "log10_rate_constant_per_s": {"rev-vdW-DF2": [8.1, 8.8, 9.3], "r²SCAN+rVV10": [7.2, 8.1, 8.7], "optB88-vdW": [7.8, 8.6, 9.1], "RPBE": [9.2, 9.7, 10.1], "range": [2.0, 1.6, 1.4], "range_without_RPBE": [0.9, 0.7, 0.6]}}, "from_the_gas": {"about": "Of an ideal gas that is trapped at every collision, and then either leaves or takes this step, on 15 sites a nm².", "collisions_per_site_and_s_at_10_Pa": [6200.0, 5600.0, 5200.0], "log10_chance_per_collision": {"rev-vdW-DF2": [-3.3, -3.2, -3.2], "r²SCAN+rVV10": [-4.0, -3.8, -3.6], "optB88-vdW": [-2.3, -2.4, -2.4], "RPBE": [-10.2, -8.9, -8.0], "range": [7.9, 6.5, 5.6], "range_without_RPBE": [1.7, 1.4, 1.2]}}}, "in_rev-vdW-DF2": {"apart": {"SiCl4*": "no bond to the slab", "Cl*": "Cl to 1 Si"}, "along_the_path": {"before": {"eV_against_the_top_on_the_structures_mesh": -0.37, "parting_Si2–Cl5_Å": 2.04, "bonded": "no bond to the slab"}, "top": {"eV_against_the_top_on_the_structures_mesh": 0.0, "parting_Si2–Cl5_Å": 2.1, "bonded": "Si to 1 Si"}, "after": {"eV_against_the_top_on_the_structures_mesh": -0.08, "parting_Si2–Cl5_Å": 2.2, "bonded": "Si to 1 Si"}}, "at_the_top": {"bonds_to_the_slab_Å": {"Si2–Si(l)": [2.89]}, "own_bonds_Å": {"Cl1–Si2": 2.07, "Si2–Cl3": 2.08, "Si2–Cl4": 2.07, "Si2–Cl5": 2.1}, "bader_charge_e": -0.2, "bader_charges_e": {"Cl1": -0.72, "Si2": 2.69, "Cl3": -0.72, "Cl4": -0.72, "Cl5": -0.73}, "work_function_eV": {"the_layer_alone": 4.62, "with_it": 5.22}, "wavenumbers_cm-1": "65i 5 16 24 66 69 137 139 157 208 211 346 488 528 554", "structure_Å": "Cl1 0.00 0.00 6.39; Si2 2.01 -0.12 5.89; Cl3 2.88 0.53 7.66; Cl4 2.84 -2.01 5.74; Cl5 2.75 1.34 4.59; Si(l) 0.93 -0.86 3.32"}}, "notes": ["SiCl4* is taken as it lands from the gas, with no full bond from its Si to the slab. A form with one may be much lower, and may be the one in which it lands on another face.", "In RPBE the reactant lies above the free molecule at this structure, so barriers and rates from that state mean little there."], "doubts": ["Some of these results are doubtful; see the notes after them."], "notes_on_the_results": {"doubts": ["SiCl4* moves distant atoms of the slab or the layer by up to 0.57 Å, so its energy may include a change of the face itself.", "Cl* moves distant atoms of the slab or the layer by up to 0.56 Å, so its energy may include a change of the face itself.", "The top moves distant atoms of the slab or the layer by up to 0.57 Å, so its energy may include a change of the face itself.", "The top is taken against the reactant's rearranged layer too."]}, "run_times": ["a search for a fragment's layers with the learned potential PET-MAD (113 atoms): 2,237 s on 16 vCPUs (AMD EPYC).", "anneals by molecular dynamics, and relaxations with a learned potential, and not DFT (105 atoms): 147 s on one shared H100.", "relaxations with a learned potential, and not DFT (105 atoms): 1 s on one shared H100.", "rev-vdW-DF2 relaxation of a slab in our DFT code, 5 runs (105 atoms): 83 to 160 s each on 16 vCPUs (AMD EPYC, Intel Xeon).", "rev-vdW-DF2 single point on a slab in our DFT code, with a search for lower electronic states, 6 runs (105 to 110 atoms): 35 to 846 s each on 16 vCPUs (AMD EPYC, Intel Xeon).", "a search for a fragment's poses with the learned potential PET-MAD (110 atoms): 909 s on 16 vCPUs (Intel Xeon).", "a search for a step's saddles with the learned potential PET-MAD, 2 runs (110 atoms): 1,719 to 2,104 s each on 16 vCPUs (Intel Xeon).", "rev-vdW-DF2 search for a saddle and its ends in our DFT code, with the learned potential PET-MAD choosing the steps, 2 runs (110 atoms): 863 to 3,057 s each on 16 vCPUs (AMD EPYC, Intel Xeon).", "r²SCAN+rVV10 single point on a slab in our DFT code, with a search for lower electronic states, 3 runs (105 to 110 atoms): 174 to 295 s each on 16 vCPUs (AMD EPYC, Intel Xeon).", "optB88-vdW single point on a slab in our DFT code, with a search for lower electronic states, 3 runs (105 to 110 atoms): 58 to 177 s each on 16 vCPUs (AMD EPYC, Intel Xeon).", "RPBE single point on a slab in our DFT code, with a search for lower electronic states, 3 runs (105 to 110 atoms): 33 to 73 s each on 16 vCPUs (AMD EPYC, Intel Xeon).", "rev-vdW-DF2 force constants of an adsorbate by finite differences in our DFT code (110 atoms): 550 s on 16 vCPUs (AMD EPYC)."]}